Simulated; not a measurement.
{"formula": "SrZnIO6", "space_group": "P312", "property": "magnetic ground state among collinear orders", "method": {"name": "r²SCAN", "program": "dft", "known_error": "On oxides and halides that come out as metals without a U in our tests, it told rightly whether a magnet has a net moment or is an antiferromagnet in 25 of 44, and gave moments to 32 of 38 that have no magnetic order. Its competing phases and elements may have used any of our builds. Put on one zero, their energies agreed within 0.13 meV per atom in nine of ten, but about one magnetic run in fifty ended in another state."}, "notes": ["The moments are spins alone, and a site's is that within a sphere whose radius is about 0.4 of its atom's shortest bond.", "The values with spin–orbit coupling rest on a further run, with no atom moved and the spins started along c. All the others leave it out.", "Without a U, r²SCAN can turn an insulating oxide or halide with moments into a metal.", "r²SCAN can give a metal moments that are too large, or that the real one lacks, and can choose the wrong order."], "caution": "Some of these results are doubtful; see the notes after them.", "values": {"magnetic_order": "ferromagnetic", "kind_of_order_is_decided_in_this_method": false, "net_moment_μB_per_formula_unit": 1.0, "magnetisation_T": 0.093, "site_moments_μB": {"Zn": 0.14, "O": 0.14}, "spin_polarisation_at_fermi_level_percent": -100, "whole_band_gap_of_the_insulating_spin_eV": 3.41, "with_spin_orbit": {"net_spin_moment_μB_per_formula_unit": 1.0}, "without_it_on_the_same_k_points": {"net_spin_moment_μB_per_formula_unit": 1.0}, "list_of_orders": [{"order": "parallel spins", "energy_meV_per_magnetic_atom": 0}, {"order": "spins opposed in all of the O–O pairs at 3.42 Å", "energy_meV_per_magnetic_atom": 39}, {"order": "no moments", "energy_meV_per_magnetic_atom": 114}]}, "structure": {"cell": {"a": 5.214, "c": 5.339}, "sites": [["Sr", "1a", 0, 0, 0], ["Zn", "1d", "1/3", "2/3", 0.5], ["I", "1f", "2/3", "1/3", 0.5], ["O", "6l", 0.3905, 0.0239, 0.703]], "relaxed_in": "r²SCAN", "starting_structure": "a calculated one from the Alexandria database"}, "ground_state": {"method": "r²SCAN", "program": "dft", "energy_above_hull_meV_per_atom": 68}, "notes_on_the_results": {"notes": ["By their coarse meshes of k-points, the list's energies can be several meV off.", "The polarisation is averaged over about 0.1 eV, and is negative since it favours the minority spin.", "The magnetic order is undecided, since the lowest states are too close to rank with confidence. One of them has opposed spins and no net moment, and the values are for another.", "This is the lowest state found from five collinear starts. The list's distances and energies, per Zn, are from rougher runs with fewer k-points, on the structure relaxed from parallel spins. With the two compared states relaxed and with the full k-points, the best other state lies 0.7 meV per Zn higher.", "It is a half-metal, with its gap in the majority spin."]}}